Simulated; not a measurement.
{"series": "Capture at the levels of Ge_Al in α-Al₂O₃", "what_changes": "the charge", "about": "These values are gathered from the members' own records, and the series may have further members that aren't given here. A pair of members is compared in the methods that have both. The methods disagree on it if two put it in opposite orders, each by more than any stated margin, and it's otherwise too close to tell if one is within that margin. Signs are counted likewise. A percentage is null where the mean size is within the margin. Agreement between methods doesn't show that they're right.", "quantities": [{"quantity": "the level above the valence band, in eV", "methods_and_checks": ["DFT, in supercells of 120 to 224 sites, with the screened hybrid HSE06, r²SCAN with 1/ε∞ of exact exchange (DD-r²SCAN), the middle-range hybrid HISS and plain r²SCAN. Each has its own band edges and its own curves, along the line between the two charges' minima. A small v is a vacancy. HSE06's levels passed their lab check, missing 55 measured ones, mostly in Si, Ge and GaN, by 0.13 eV on average (10% of the gap), while HISS's and r²SCAN's failed it. HSE06's differences within a host missed by 0.14 eV, nearly their own mean size, its only three in oxides were about 0.4 eV too shallow, and no gate oxide or silicon nitride was checked."], "members": [{"member": "(+1/0)", "note": "0 is never the stable charge.", "HSE06": 5.95, "DD-r²SCAN": 7.22, "HISS": 6.79, "r²SCAN": 5.09}, {"member": "(0/-1)", "note": "0 is never the stable charge.", "HSE06": 5.26, "DD-r²SCAN": 6.43, "HISS": 5.91, "r²SCAN": 4.52}, {"member": "(-1/-2)", "note": "-2 is never the stable charge.", "HSE06": 7.78, "DD-r²SCAN": 8.74, "HISS": 8.42, "r²SCAN": 6.96}, {"member": "(-2/-3)", "note": "-2 is never the stable charge.", "HSE06": 7.75, "DD-r²SCAN": 8.88, "HISS": 8.42, "r²SCAN": 7.04}], "agreement": {"margin": 0.03, "all methods": {"on_each_member's_sign": {"agree": 4, "disagree": 0}, "on_each_pair's_order": {"agree": 5, "disagree": 0}}, "DD-r²SCAN against HSE06": {"on_each_member's_sign": {"agree": 4, "disagree": 0}, "on_each_pair's_order": {"agree": 5, "disagree": 0}, "mean_difference": 1.13, "mean_absolute_difference_as_percent_of_the_mean_size": 16.9, "mean_absolute_difference_in_changes_between_members_as_percent_of_their_mean_size": 10.4}, "HISS against HSE06": {"on_each_member's_sign": {"agree": 4, "disagree": 0}, "on_each_pair's_order": {"agree": 5, "disagree": 0}, "mean_difference": 0.7, "mean_absolute_difference_as_percent_of_the_mean_size": 10.5, "mean_absolute_difference_in_changes_between_members_as_percent_of_their_mean_size": 6.6}, "r²SCAN against HSE06": {"on_each_member's_sign": {"agree": 4, "disagree": 0}, "on_each_pair's_order": {"agree": 5, "disagree": 0}, "mean_difference": -0.783, "mean_absolute_difference_as_percent_of_the_mean_size": 11.7, "mean_absolute_difference_in_changes_between_members_as_percent_of_their_mean_size": 5.7}}}, {"quantity": "the mean of the two charges' relaxation energies, in eV", "methods_and_checks": ["DFT, in supercells of 120 to 224 sites, with the screened hybrid HSE06, r²SCAN with 1/ε∞ of exact exchange (DD-r²SCAN), the middle-range hybrid HISS and plain r²SCAN. Each has its own band edges and its own curves, along the line between the two charges' minima. A small v is a vacancy. These missed their lab check: 20 in HSE06, mostly in GaN, were too large by 0.17 eV on average (53% of their mean), as an offset and not a factor, though changes within a host were good to 28%."], "members": [{"member": "(+1/0)", "note": "0 is never the stable charge. r²SCAN's rests on an extended curve.", "HSE06": 2.02, "DD-r²SCAN": 2.25, "HISS": 2.25, "r²SCAN": 1.99}, {"member": "(0/-1)", "note": "0 is never the stable charge.", "HSE06": 1.72, "DD-r²SCAN": 1.86}, {"member": "(-1/-2)", "note": "-2 is never the stable charge. HSE06's, HISS's and r²SCAN's rest on an extended curve.", "HSE06": 1.81, "DD-r²SCAN": 1.98, "HISS": 1.97, "r²SCAN": 1.8}, {"member": "(-2/-3)", "note": "-2 is never the stable charge.", "HSE06": 1.64, "DD-r²SCAN": 1.78, "HISS": 1.81, "r²SCAN": 1.55}]}, {"quantity": "the classical barrier to capturing an electron, in eV, where the level is in the gap and the curves give one under 2.5", "methods_and_checks": ["DFT, in supercells of 120 to 224 sites, with the screened hybrid HSE06, r²SCAN with 1/ε∞ of exact exchange (DD-r²SCAN), the middle-range hybrid HISS and plain r²SCAN. Each has its own band edges and its own curves, along the line between the two charges' minima. A small v is a vacancy. These missed their lab check: half of 16 in HSE06 were 0.12 to 2.3 eV where the measured activation energy is under 0.09, so a high one doesn't show that the real capture is slow."], "members": [{"member": "(+1/0)", "note": "0 is never the stable charge. HSE06's, DD-r²SCAN's, HISS's and r²SCAN's rest on an extended curve.", "HSE06": 0.01, "DD-r²SCAN": 0.07, "HISS": 0.02, "r²SCAN": 0.0}, {"member": "(0/-1)", "note": "0 is never the stable charge."}, {"member": "(-1/-2)", "note": "-2 is never the stable charge. r²SCAN's rests on an extended curve.", "DD-r²SCAN": 0.06}, {"member": "(-2/-3)", "note": "-2 is never the stable charge.", "DD-r²SCAN": 0.07}]}, {"quantity": "the classical barrier to capturing a hole, in eV, where the level is in the gap and the curves give one under 2.5", "methods_and_checks": ["DFT, in supercells of 120 to 224 sites, with the screened hybrid HSE06, r²SCAN with 1/ε∞ of exact exchange (DD-r²SCAN), the middle-range hybrid HISS and plain r²SCAN. Each has its own band edges and its own curves, along the line between the two charges' minima. A small v is a vacancy. These missed their lab check: half of 16 in HSE06 were 0.12 to 2.3 eV where the measured activation energy is under 0.09, so a high one doesn't show that the real capture is slow."], "members": [{"member": "(+1/0)", "note": "0 is never the stable charge. HSE06's is over 2.5."}, {"member": "(0/-1)", "note": "0 is never the stable charge. HSE06's is over 2.5."}, {"member": "(-1/-2)", "note": "-2 is never the stable charge. HSE06's is over 2.5."}, {"member": "(-2/-3)", "note": "-2 is never the stable charge. HSE06's is over 2.5."}]}]}